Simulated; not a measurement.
{"formula": "CuTaO3F", "space_group": "P-1", "property": "effective masses", "method": {"name": "r²SCAN without spin–orbit coupling or phonons, as the bare bands' conductivity masses, averaged over each edge's carriers at 300 K", "program": "The DFT code and BoltzTraP2 26.3.1", "known_error": "We have no test on magnets or on bands as narrow as its electrons' and holes', whose masses depend strongly on the functional, and whose real carriers often hop as small polarons."}, "notes": ["A carrier's mass is the harmonic mean over directions.", "The distance to the next band is the least at one k-point, among the states within 0.1 eV of the edge.", "The moments are held in their order, which a real crystal may have lost at 300 K. Another order, even of nearly the same energy, can halve or double a heavy mass.", "Values are capped at 50 mₑ. A heavier mass is only rough, and the interpolation's noise can make it far too light.", "The remaining notes are on the crystal's structure and ground state.", "r²SCAN can choose the wrong magnetic order, or give one to a crystal that really has none."], "caution": "Some of these results are doubtful; see the notes after them.", "structure": {"cell": {"a": 3.791, "b": 6.617, "c": 6.583, "alpha": 66.67, "beta": 86.54, "gamma": 81.37}, "sites": [["Cu", "2i", 0.2142, 0.3578, 0.1912], ["Ta", "2i", 0.2364, 0.1621, 0.781], ["O", "2i", 0.1773, 0.3944, 0.8886], ["O", "2i", 0.225, 0.3096, 0.4882], ["O", "2i", 0.2513, 0.9169, 0.144], ["F", "2i", 0.3335, 0.8535, 0.7586]], "relaxed_in": "r²SCAN", "starting_structure": "a calculated one from the Open Quantum Materials Database"}, "values": {"electron_mass_mₑ": 15, "electron_masses_by_direction_mₑ": {"at 7° from c": 7.8, "at 7° from the normal to the bc plane": 14, "at 5° from the normal to the ac plane": "over 50"}, "electron_density_of_states_mass_mₑ": 11, "effective_density_of_conduction_states_at_300_K_per_cm3": 9e+20, "distance_to_the_next_conduction_band_of_its_spin_eV": 0.02, "hole_mass_mₑ": 17, "hole_masses_by_direction_mₑ": {"at 9° from c": 11, "at 6° from the normal to the bc plane": 16, "at 9° from the normal to the ac plane": "over 50"}, "hole_density_of_states_mass_mₑ": 11, "effective_density_of_valence_states_at_300_K_per_cm3": 9.3e+20, "distance_to_the_next_valence_band_of_its_spin_eV": 0.07}, "ground_state": {"method": "r²SCAN", "program": "dft", "energy_above_hull_meV_per_atom": 51, "magnetic_order": "antiferromagnetic"}, "notes_on_the_results": {"notes": ["Electrons: 7.79 mₑ at 7° from c, 14.0 at 7° from the normal to the bc plane and 150 at 5° from the normal to the ac plane, with a harmonic mean of 14.5. Their density-of-states mass, with all bands and valleys, is 10.9 mₑ. At the edge's own wavevector, the next band of its spin lies 0.07 eV higher. Among the states within 0.1 eV of the edge, that vertical distance falls to about 0.02 eV.", "Holes: 10.8 mₑ at 9° from c, 15.6 at 6° from the normal to the bc plane and 58 at 9° from the normal to the ac plane, with a harmonic mean of 17.2. Their density-of-states mass, with all bands and valleys, is 11.1 mₑ. At the edge's own wavevector, the next band of its spin lies 0.15 eV lower. Among the states within 0.1 eV of the edge, that vertical distance falls to about 0.07 eV.", "The gap of these bands, 1.81 eV, is well under HSE06's, 4.21, but HSE06 can overstate the gaps of such compounds, so either may be the nearer.", "The magnetic cell is twice as large as the crystal's primitive cell. That folds the bands, so the next band can be the same one, brought from another wavevector.", "The remaining notes are on the crystal's structure and ground state.", "Without a U, the gap in r²SCAN of a compound with moments on an open d shell can be several times too narrow."]}, "run_times": {"this_property": ["r²SCAN single point with band energies, 5 runs (24 atoms, 150 k-points, spin-polarised): from 28 s (bands at 2 k-points) to 82 s (bands at 320 k-points) on 16 vCPUs (AMD EPYC), summing to 4.4 min.", "BoltzTraP2, band interpolation and Boltzmann transport (24 atoms, 14 bands, 370 irreducible k-points): 9 s on 4 vCPUs (AMD EPYC).", "Together these used 71 vCPU-minutes."]}}